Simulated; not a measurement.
{"formula": "BeAlSiO4(OH)", "space_group": "P2_1/c", "property": "relaxed structure and ground state", "method": {"name": "SCAN", "program": "VASP 6.6.1", "in_general": "The crystal is relaxed with density functional theory in VASP, a plane-wave PAW code, using SCAN, a meta-GGA functional, with spin. DFT starts from a learned potential's guess (PET-MAD or PET-OMat) where that lies near the starting structure, and from the starting structure too where the guess goes far. A few collinear magnetic orders are tried wherever a moment survives, and the relaxation keeps the starting symmetry unless such an order lowers it. All this is at 0 K, for perfectly ordered crystals, without zero-point energy, spin–orbit coupling, a Hubbard U or long-range dispersion forces. VASP gives the energies, forces and stresses, and our own optimiser moves the atoms and the cell, with the stress corrected for the finite cutoff."}, "structure": {"cell": {"a": 4.622, "b": 14.293, "c": 4.77, "beta": 100.26}, "sites": [["Be", "4e", 0.0445, 0.1989, 0.3259], ["Al", "4e", 0.4568, 0.5551, 0.2487], ["H", "4e", 0.5142, 0.2049, 0.478], ["Si", "4e", 0.0355, 0.6002, 0.6776], ["O", "4e", 0.0257, 0.7001, 0.8442], ["O", "4e", 0.15, 0.6228, 0.379], ["O", "4e", 0.2626, 0.5321, 0.8816], ["O", "4e", 0.2904, 0.0533, 0.8986], ["O", "4e", 0.381, 0.1685, 0.3412]], "relaxed_in": "SCAN", "starting_structure": "a measured one from the Crystallography Open Database", "before_relaxation": {"space_group": "P2_1/c", "cell": {"a": 4.634, "b": 14.322, "c": 4.78, "beta": 100.31}, "sites": [["Be", "4e", 0.0429, 0.1994, 0.3259], ["Al", "4e", 0.4571, 0.5553, 0.2488], ["H", "4e", 0.489, 0.198, 0.437], ["Si", "4e", 0.0364, 0.6003, 0.6775], ["O", "4e", 0.0248, 0.6998, 0.8431], ["O", "4e", 0.1521, 0.623, 0.38], ["O", "4e", 0.263, 0.5324, 0.8818], ["O", "4e", 0.2887, 0.0531, 0.8994], ["O", "4e", 0.3794, 0.168, 0.3404]]}}, "values": {"volume_Å3_per_atom": 8.61, "density_g_per_cm3": 3.11, "formation_energy_eV_per_atom": -2.826, "band_gap_eV": 6.33, "least_direct_gap_eV": 6.47, "magnetic_order": "none"}, "measured": ["Measured at an unlisted temperature: a = 4.634 Å, b = 14.322 Å, c = 4.780 Å and β = 100.31° (Hazen et al., American Mineralogist 71, 977, 1986; COD 9001014). The relaxed volume is 0.7% smaller. In the measured cell, the relaxed fractional coordinates put every atom but H within 0.02 Å of its measured place, and every H within 0.24 Å. A measured place of H is often rough, above all where it was found with X-rays, which hardly see H and put it too near the atom that it is bonded to."], "notes_on_the_results": {"notes": ["Relaxed BeAlSiO₄(OH): space group P2_1/c, 36 atoms in the primitive cell, 8.61 Å³ per atom, 3.11 g/cm³", "Neighbours: Be has 4 O (1 at 1.60, 1 at 1.62 and 2 at 1.66 Å) [BeO₄ tetrahedron, angles 104 to 114°]. Al has 6 O at 1.85 to 1.98 Å [AlO₆ octahedron, angles 80 to 99°]. H has 1 O at 0.97 Å, and faces 1 O at 2.15 Å (O–H···O 136°). Si has 4 O (1 at 1.62, 1 at 1.63 and 2 at 1.64 Å) [SiO₄ tetrahedron]. O1 has 1 Si at 1.64 Å and 2 Be at 1.66 Å. O2 has 1 Be at 1.62 Å, 1 Si at 1.64 Å and 1 Al at 1.91 Å. O3 and O4 have 1 Si at 1.62 to 1.63 Å and 2 Al at 1.85 to 1.98 Å. O5 has 1 H at 0.97 Å, 1 Be at 1.60 Å and 1 Al at 1.87 Å. The shortest Be–Si distance is 2.75 Å, Be–Be 2.80 Å, Al–Al 2.84 Å, Be–Al 3.07 Å, Al–Si 3.12 Å and Si–Si 3.31 Å.", "DFT ends in this structure both from the starting structure and from a learned potential's guess.", "Formation energy: −2.826 eV per atom, from hcp Be (space group P6_3/mmc), fcc Al (space group Fm-3m), H₂ molecules, Si (space group Fd-3m) and O₂ molecules.", "Magnetism: no moments survive from a start with parallel spins.", "Band gap (SCAN): 6.33 eV, indirect, from the zone-boundary point k = (0, 0, 0.5) to Γ. The least direct gap is 6.47 eV, at Γ. Here k is in the reciprocal axes of the conventional cell."]}, "run_times": {"this_calculation": ["The learned potential PET-MAD, first guess at the structure, which DFT may not use (36 atoms): 20 s on 4 vCPUs (AMD EPYC).", "VASP, SCAN single point, 2 runs (36 atoms, 16 k-points, spin-polarised, light settings): 11 to 13 min each on 4 vCPUs (AMD EPYC).", "VASP, SCAN single point (36 atoms, 80 k-points): 5.0 min on 16 vCPUs (AMD EPYC).", "The learned potential PET-OMat, finite-difference Hessian to precondition DFT's relaxation, 2 runs (36 atoms): 15 s each on 4 vCPUs (AMD EPYC).", "VASP, SCAN relaxation, 2 runs (36 atoms): 12 min (16 k-points, 6 steps) and 13 min (12 k-points, 11 steps) on 16 vCPUs (AMD EPYC).", "VASP, SCAN single point with band energies (36 atoms, 30 k-points, bands at 102 k-points): 16 min on 16 vCPUs (AMD EPYC).", "Together these used 14 vCPU-hours."]}}